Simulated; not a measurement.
{"formula": "GeS2", "space_group": "I4_1/acd", "property": "electric field gradients and quadrupole couplings", "method": {"name": "r²SCAN+rVV10", "program": "dft", "known_error": "In our tests on 74 crystals, 83 quadrupole couplings of various elements lay typically 10% from the measured ones, and within 25% four times in five, though small ones can be far off."}, "notes": ["The gradients are for atoms at rest. Vzz is the tensor's principal value of largest size. A coupling is the size of eQVzz/h, for the isotope's tabulated quadrupole moment Q (Stone, IAEA, INDC(NDS)-0833, 2021). A site's number counts its element's sites in the structure's order.", "The remaining notes are on the crystal's structure and ground state.", "The gap in r²SCAN+rVV10 is typically 20 to 30% too narrow, by our tests."], "structure": {"origin_choice": 2, "cell": {"a": 11.046, "c": 18.837}, "sites": [["Ge", "32g", 0.0943, 0.1247, 0.3109], ["S", "16d", 0, 0.25, 0.0137], ["S", "16e", 0.2125, 0, 0.25], ["S", "32g", 0.0307, 0.0136, 0.8759]], "relaxed_in": "r²SCAN+rVV10", "starting_structure": "a calculated one from the Materials Project"}, "values": {"sites": {"Ge": {"Vzz_1e21_V_per_m2": 1.12, "asymmetry": 0.69, "isotope": "73Ge", "quadrupole_coupling_size_MHz": 5.33, "highest_NQR_line_MHz": 0.853}, "S1": {"Vzz_1e21_V_per_m2": -19.6, "asymmetry": 0.39, "Vzz_axis": "at right angles to c", "isotope": "33S", "quadrupole_coupling_size_MHz": 32.9, "highest_NQR_line_MHz": 16.8}, "S2": {"Vzz_1e21_V_per_m2": -19.1, "asymmetry": 0.55, "Vzz_axis": "at 89° to its shortest bond (to Ge)", "isotope": "33S", "quadrupole_coupling_size_MHz": 32.0, "highest_NQR_line_MHz": 16.8}, "S3": {"Vzz_1e21_V_per_m2": -19.7, "asymmetry": 0.33, "Vzz_axis": "at 89° to its shortest bond (to Ge)", "isotope": "33S", "quadrupole_coupling_size_MHz": 33.1, "highest_NQR_line_MHz": 16.9}}}, "ground_state": {"method": "r²SCAN+rVV10", "program": "dft", "energy_above_hull_meV_per_atom": 0, "magnetic_order": "none"}, "notes_on_the_results": {"notes": ["By Löwdin's projections, S1's p orbital along the axis of Vzz holds 1.82 electrons, and the two across it 1.33 each on average; S2's p orbital along the axis of Vzz holds 1.82 electrons, and the two across it 1.32 each on average; S3's p orbital along the axis of Vzz holds 1.82 electrons, and the two across it 1.33 each on average. These counts move charge from anions to cations, so they compare only between sites with like neighbours, and to about 0.03 electron. In our tests such counts followed large changes of a gradient, but not always those of about 10%."]}, "run_times": {"this_property": ["r²SCAN+rVV10 single point with electric field gradients (48 atoms, 32 k-points): 22 s on 16 vCPUs (AMD EPYC).", "r²SCAN+rVV10 single point (48 atoms, 32 k-points): 38 s on 16 vCPUs (AMD EPYC).", "Together these used 16 vCPU-minutes."]}}